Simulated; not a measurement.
{"formula": "MnFe2Ru", "space_group": "F-43m", "property": "plasma frequency and Fermi velocity", "method": {"name": "r²SCAN", "program": "The DFT code and BoltzTraP2 26.3.1", "known_error": "In our tests on 28 metals, its plasma frequencies missed the measured ones by 13% in the median and were mostly too high, most of all in the magnets Fe and FeSn, at 1.7 and 2.6 times the measured."}, "notes": ["BoltzTraP2 interpolated the bands from 1398 irreducible k-points. The sums over the Fermi surface are at 300 K, without spin–orbit coupling, averaged over magnetic domains. The plasma frequency is Drude's, unscreened. All electrons are taken to have one mean free path λ, which isn't calculated. Correlations that make electrons heavier are left out.", "These are the figures of the magnetic order that is given, and can change much with that order.", "The remaining notes are on the crystal's structure and ground state.", "r²SCAN puts the magnetic metals Cr, Fe and Co too low in energy beside many of their compounds, so one that has been made can seem unstable, most of all where that element is among its competing phases.", "r²SCAN can give a metal moments that are too large, or that the real one lacks, and can choose the wrong order."], "caution": "The crystal's structure or ground state is in some doubt; see the notes after the results.", "structure": {"cell": {"a": 5.903}, "sites": [["Mn", "4a", 0, 0, 0], ["Fe", "4b", 0.5, 0.5, 0.5], ["Fe", "4c", 0.25, 0.25, 0.25], ["Ru", "4d", 0.75, 0.75, 0.75]], "relaxed_in": "r²SCAN", "starting_structure": "a calculated one from the Alexandria database"}, "values": {"plasma_frequency_eV": 3.21, "rms_fermi_velocity_1e5_m_per_s": 2.62, "resistivity_times_mean_free_path_1e-16_ohm_m2": 14.5}, "ground_state": {"method": "r²SCAN", "program": "dft", "energy_above_hull_meV_per_atom": 120, "magnetic_order": "antiferromagnetic"}, "notes_on_the_results": {"notes": ["On their own k-mesh, these sums have 0.74 states per eV and atom at the Fermi level.", "The remaining notes are on the crystal's structure and ground state.", "The crystal's relaxation moved far from the starting structure.", "The crystal's relaxation began in space group I-4m2 with 4 atoms in the primitive cell, and ended within 0.03 Å of the higher symmetry of space group F-43m.", "In its magnetic order, a distortion strains the crystal by up to 1.5% and shifts atoms by up to 0.03 Å, which is averaged out in the structure that is given."]}, "run_times": {"this_property": ["r²SCAN single point with band energies, 7 runs (8 atoms, 864 k-points, spin-polarised): from 15 s (bands at 204 k-points) to 65 s (bands at 554 k-points) on 16 vCPUs, summing to 5.9 min.", "BoltzTraP2, band interpolation and Boltzmann transport, 3 runs (8 atoms, 10 bands): from 5 s (204 irreducible k-points) to 13 s (1,398 irreducible k-points) on 4 vCPUs (AMD EPYC), summing to 23 s.", "Together these used 96 vCPU-minutes."]}}